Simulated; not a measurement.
{"material": "amorphous Al₈₀P₂₀ oxide", "family": "silicate glasses and oxynitrides", "design": {"base": "Al", "second": "P", "second_percent": 20, "third": null, "third_percent": 0, "fourth": null, "fourth_percent": 0, "nitrogen": 0}, "nominal_atomic_percent": {"Al": 29.63, "O": 62.96, "P": 7.41}, "method": "One cell of this glass, which learned potentials quenched from the melt and DFT then relaxed. One cell's values scatter about the glass's. Springs kept the hot anions from pairing. So fast a quench leaves more disorder than a real glass has, and the composition may really crystallise or unmix. VASP then calculated the cells in r²SCAN+rVV10 at one k-point, without spin. A cell counts as relaxed if no force is over 0.15 eV/Å. A learned potential proposes how the ions follow a strain or a field, and directions in which it slides are pinned. That can leave one cell's modulus a fifth too high. The moduli are Voigt's averages, an upper bound. Neighbours are counted within 1.32 times the cation's usual distance to its three nearest anions, and their means are over the cations. The mean bond length averages each kind of bond's median. The formation energy is from the elements' crystals and molecules, whose runs had their own cutoff and k-meshes, with no correction. The electrons' responses are plain r²SCAN's. The spectrum is of independent electrons on a finer mesh, with the empty bands raised by HSE06's shift. Tauc's line is fitted where α is 30,000 to 200,000 per cm, and no gap is given where it ends well below the cells' lowest transitions. The index is at 633 nm, from ε∞ in a finite field, with that spectrum's dispersion.", "check_against_measurements": {"summary": "Against measurements on dense films and bulk glasses of oxides and oxynitrides, this method's mean error, and its root-mean-square error in a change, were: density 1% low and 5% (45 cases); Young's modulus 18% low and 21% (29 cases); index 1% high and 3% (34 cases); dielectric constant κ 3% low and 37% (76 cases); Tauc gap 13% low and 23% (31 cases, and 1 with no value). Over amorphous materials of all sorts, they were 1% high and 2% for 50 bond lengths, and 1% high and 13% for 53 coordination numbers. No formation energy or thermal conductivity was compared.", "properties": {"density": {"bar": "met", "least_change_taken_as_resolved": "12%"}, "Young's modulus": {"bar": "missed, with an error in a change of 21% (23% among films), against a bar of 11% and 64% for predicting no change", "least_change_taken_as_resolved": "26%"}, "refractive index": {"bar": "missed, with an error in a change of 4.1% among films, against a bar of 3.5% and 19% for predicting no change", "least_change_taken_as_resolved": "7%"}, "dielectric constant κ": {"bar": "missed, with an error in a change of 37% (45% among films), against a bar of 15% and 90% for predicting no change", "least_change_taken_as_resolved": "45%"}, "Tauc gap": {"bar": "missed, with an error in a change of 23%, against a bar of 9% and 39% for predicting no change", "least_change_taken_as_resolved": "26%"}, "mean bond length": {"bar": "missed, with an error in a change of 2.7% among films, against a bar of 2% and 22% for predicting no change", "least_change_taken_as_resolved": "4%"}, "mean coordination number": {"bar": "missed, with an error in a change of 13% (15% among films), against a bar of 10% and 69% for predicting no change", "least_change_taken_as_resolved": "17%"}}}, "atoms_in_the_cell": {"Al": 30, "O": 65, "P": 8}, "density_g_per_cm3": 2.868, "youngs_modulus_gpa": 108.573, "mean_coordination": 4.421, "mean_bond_length_angstrom": 1.748, "formation_energy_ev_per_atom": -3.002, "static_dielectric_constant": 6.448, "refractive_index": 1.602, "tauc_gap_ev": 6.127, "bulk_modulus_gpa": 89.408, "shear_modulus_gpa": 41.836, "electronic_dielectric_constant": 2.532, "hse06_gap_between_levels_at_gamma_ev": 5.447, "failures": [], "structure_from_the_learned_potential": {"cubic_cell_side_angstrom": 10.668, "positions_angstrom": {"Al": [[3.249, 10.004, 4.508], [5.874, 3.436, 5.842], [9.719, 10.655, 1.978], [2.297, 3.874, 5.15], [1.028, 2.382, 7.951], [6.036, 8.352, 8.92], [6.164, 2.848, 3.16], [4.589, 5.791, 7.436], [7.918, 10.166, 7.21], [10.568, 7.989, 3.505], [3.461, 1.902, 7.119], [3.156, 8.549, 7.189], [2.628, 6.993, 4.892], [2.866, 1.576, 10.376], [6.773, 1.793, 7.828], [5.362, 0.462, 5.559], [10.482, 5.123, 3.975], [8.945, 3.674, 6.526], [4.159, 4.18, 0.801], [2.569, 8.16, 2.024], [7.367, 5.853, 7.763], [3.507, 9.276, 9.827], [8.043, 6.714, 2.415], [5.418, 1.183, 0.202], [4.883, 5.072, 3.912], [1.168, 8.121, 9.751], [5.232, 8.294, 3.62], [9.89, 4.288, 9.419], [10.426, 1.877, 0.04], [7.906, 0.274, 9.81]], "O": [[9.76, 6.495, 3.068], [4.275, 2.548, 0.239], [9.651, 4.598, 5.323], [8.475, 7.595, 0.892], [0.709, 0.572, 7.47], [5.085, 8.05, 10.552], [1.04, 4.468, 8.719], [6.553, 1.605, 9.625], [9.327, 3.337, 0.45], [1.614, 7.548, 3.384], [10.189, 2.378, 6.537], [9.697, 8.09, 5.06], [6.243, 9.399, 2.691], [7.521, 8.823, 6.103], [3.357, 6.823, 6.676], [9.27, 10.631, 6.066], [6.017, 6.981, 2.052], [7.968, 5.106, 1.681], [10.044, 3.971, 2.684], [5.223, 5.494, 0.155], [2.464, 8.762, 5.542], [8.712, 4.556, 8.106], [3.991, 0.154, 10.483], [9.904, 5.795, 10.377], [2.336, 0.468, 3.394], [6.791, 10.404, 0.536], [4.506, 9.08, 8.307], [1.585, 2.819, 3.896], [3.587, 0.601, 5.917], [10.48, 9.208, 2.339], [1.554, 5.425, 4.701], [4.012, 4.202, 5.198], [10.4, 2.576, 9.13], [5.009, 9.524, 4.927], [5.841, 6.838, 8.145], [8.179, 6.517, 6.336], [7.446, 7.41, 4.048], [2.104, 2.954, 6.604], [0.62, 0.734, 5.012], [7.455, 2.813, 6.51], [6.398, 0.311, 6.902], [7.791, 2.798, 2.366], [3.699, 9.055, 2.962], [7.981, 6.867, 9.232], [7.403, 9.434, 8.867], [2.536, 4.496, 0.111], [9.36, 0.489, 0.288], [5.092, 2.455, 7.241], [1.37, 1.566, 0.481], [2.614, 1.817, 8.679], [8.131, 0.222, 2.694], [8.417, 0.913, 8.25], [5.731, 1.898, 4.603], [2.118, 9.007, 8.581], [0.005, 1.301, 2.694], [6.414, 4.297, 4.273], [3.616, 6.783, 1.47], [4.739, 3.998, 2.457], [1.959, 6.584, 9.546], [5.832, 1.221, 2.051], [4.347, 6.749, 4.169], [3.525, 4.888, 8.544], [2.2, 8.761, 0.396], [10.109, 8.172, 9.774], [6.003, 4.889, 6.916]], "P": [[10.431, 0.859, 6.332], [5.026, 6.825, 0.877], [6.789, 10.617, 2.074], [8.783, 3.833, 1.857], [2.272, 5.111, 9.39], [1.16, 1.377, 3.675], [8.242, 7.698, 5.394], [9.092, 7.095, 10.252]]}}, "structure_relaxed_by_dft": {"cubic_cell_side_angstrom": 10.668, "positions_angstrom": {"Al": [[3.255, 10.007, 4.5], [5.876, 3.431, 5.841], [9.706, 10.664, 1.992], [2.299, 3.875, 5.144], [1.03, 2.414, 7.963], [6.039, 8.353, 8.909], [6.157, 2.845, 3.16], [4.587, 5.79, 7.426], [7.929, 10.163, 7.215], [10.567, 7.984, 3.512], [3.455, 1.903, 7.119], [3.162, 8.559, 7.177], [2.636, 6.995, 4.888], [2.869, 1.574, 10.38], [6.779, 1.799, 7.826], [5.364, 0.467, 5.565], [10.49, 5.128, 3.975], [8.946, 3.679, 6.525], [4.168, 4.179, 0.791], [2.577, 8.157, 2.023], [7.354, 5.845, 7.767], [3.512, 9.27, 9.817], [8.029, 6.72, 2.407], [5.419, 1.177, 0.199], [4.891, 5.075, 3.91], [1.172, 8.122, 9.747], [5.245, 8.298, 3.623], [9.877, 4.275, 9.427], [10.427, 1.876, 0.053], [7.909, 0.279, 9.812]], "O": [[9.751, 6.495, 3.069], [4.279, 2.545, 0.237], [9.691, 4.599, 5.341], [8.473, 7.586, 0.883], [0.727, 0.587, 7.479], [5.09, 8.044, 10.54], [1.04, 4.44, 8.72], [6.554, 1.61, 9.621], [9.324, 3.337, 0.465], [1.614, 7.551, 3.38], [10.18, 2.376, 6.56], [9.691, 8.063, 5.071], [6.235, 9.398, 2.671], [7.529, 8.811, 6.119], [3.367, 6.832, 6.663], [9.292, 10.616, 6.09], [6.029, 6.984, 2.037], [7.961, 5.105, 1.687], [10.032, 3.971, 2.697], [5.227, 5.496, 0.148], [2.466, 8.766, 5.531], [8.702, 4.552, 8.11], [3.992, 0.151, 10.473], [9.89, 5.785, 10.377], [2.322, 0.458, 3.4], [6.791, 10.42, 0.535], [4.513, 9.085, 8.296], [1.599, 2.813, 3.892], [3.585, 0.6, 5.917], [10.449, 9.211, 2.361], [1.562, 5.428, 4.691], [4.016, 4.205, 5.193], [10.393, 2.569, 9.145], [5.021, 9.534, 4.922], [5.833, 6.837, 8.139], [8.148, 6.492, 6.319], [7.438, 7.424, 4.045], [2.101, 2.956, 6.597], [0.606, 0.758, 5.02], [7.46, 2.811, 6.503], [6.414, 0.313, 6.895], [7.784, 2.8, 2.372], [3.705, 9.051, 2.963], [7.98, 6.87, 9.222], [7.406, 9.437, 8.873], [2.544, 4.497, 0.099], [9.353, 0.495, 0.298], [5.092, 2.443, 7.232], [1.372, 1.566, 0.487], [2.619, 1.84, 8.685], [8.119, 0.227, 2.701], [8.425, 0.916, 8.254], [5.724, 1.901, 4.605], [2.125, 8.996, 8.574], [10.666, 1.303, 2.706], [6.418, 4.295, 4.277], [3.623, 6.786, 1.466], [4.75, 4.007, 2.45], [1.928, 6.57, 9.539], [5.825, 1.222, 2.056], [4.36, 6.751, 4.16], [3.514, 4.9, 8.529], [2.211, 8.751, 0.393], [10.109, 8.162, 9.77], [5.998, 4.875, 6.925]], "P": [[10.437, 0.864, 6.352], [5.03, 6.826, 0.87], [6.782, 10.62, 2.074], [8.775, 3.835, 1.867], [2.267, 5.107, 9.38], [1.156, 1.376, 3.683], [8.232, 7.685, 5.399], [9.089, 7.09, 10.243]]}}, "run_times": ["melt and quench on the learned potential PET-MAD-S 1.6 (with VASP's single points, to correct its pressure), 6 runs (97 to 103 atoms): 2,834 to 7,873 s each on 4 vCPUs (AMD EPYC, Intel Xeon).", "r²SCAN+rVV10 relaxation in VASP, 6 runs (97 to 103 atoms): 193 to 383 s each on 16 vCPUs (AMD EPYC, Intel Xeon).", "r²SCAN response to a field in VASP, 4 runs (97 to 103 atoms): 511 to 1,259 s each on 16 vCPUs (AMD EPYC, Intel Xeon).", "r²SCAN+rVV10 force constants in VASP, 4 runs (97 to 103 atoms): 395 to 609 s each on 16 vCPUs (AMD EPYC, Intel Xeon).", "r²SCAN+rVV10 elastic constants in VASP, 6 runs (97 to 103 atoms): 557 to 1,097 s each on 16 vCPUs (AMD EPYC, Intel Xeon).", "HSE06 levels in VASP, 4 runs (97 to 103 atoms): 78 to 108 s each on 16 vCPUs (AMD EPYC).", "r²SCAN optical spectrum in VASP, 4 runs (97 to 103 atoms): 278 to 554 s each on 16 vCPUs (AMD EPYC, Intel Xeon)."]}